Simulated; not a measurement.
{"formula": "YGa", "space_group": "Cmcm", "property": "relaxed structure and ground state", "method": {"name": "MS2", "program": "VASP 6.6.1", "in_general": "The crystal is relaxed with density functional theory in VASP, a plane-wave PAW code, using MS2, a meta-GGA functional, with spin. DFT starts from a learned potential's guess (PET-MAD or PET-OMat) where that lies near the starting structure, and from the starting structure too where the guess goes far. A few collinear magnetic orders are tried wherever a moment survives, and the relaxation keeps the starting symmetry unless such an order lowers it. All this is at 0 K, for perfectly ordered crystals, without zero-point energy, spin–orbit coupling, a Hubbard U or long-range dispersion forces. VASP gives the energies, forces and stresses, and our own optimiser moves the atoms and the cell, with the stress corrected for the finite cutoff. In our tests, runs on one structure settled in states up to 0.17 eV per atom apart, and volumes were up to 8% too small."}, "structure": {"cell": {"a": 4.306, "b": 10.857, "c": 4.044}, "sites": [["Y", "4c", 0, 0.1401, 0.25], ["Ga", "4c", 0, 0.4253, 0.25]], "relaxed_in": "MS2", "starting_structure": "a measured one from the Crystallography Open Database", "before_relaxation": {"space_group": "Cmcm", "cell": {"a": 4.302, "b": 10.86, "c": 4.073}, "sites": [["Y", "4c", 0, 0.138, 0.25], ["Ga", "4c", 0, 0.417, 0.25]]}}, "values": {"volume_Å3_per_atom": 23.63, "density_g_per_cm3": 5.57, "formation_energy_eV_per_atom": -0.718, "band_gap_eV": 0.0, "magnetic_order": "none"}, "measured": ["Measured at an unlisted temperature: a = 4.302 Å, b = 10.860 Å and c = 4.073 Å (Schob and Parthé, Acta Crystallographica 19, 214, 1965; COD 2310244). The relaxed volume is 0.7% smaller. In the measured cell, the relaxed fractional coordinates put every atom within 0.09 Å of its measured place. One Ga atom's 2 nearest Ga in the measured crystal lie at a mean of 2.72 Å, and in the relaxed one the same atoms lie at a mean of 2.59 Å. Either the calculation or the measurement may be at fault, since published coordinates are often much less sure than the cell."], "notes_on_the_results": {"notes": ["Relaxed YGa: space group Cmcm, 4 atoms in the primitive cell, 23.63 Å³ per atom, 5.57 g/cm³", "Neighbours: Y has 7 Ga (4 at 3.04, 1 at 3.10 and 2 at 3.17 Å) and 6 Y (2 at 3.65 and 4 at 3.80 Å). Ga has 2 Ga at 2.59 Å (103° apart) and 7 Y (4 at 3.04, 1 at 3.10 and 2 at 3.17 Å).", "Formation energy: −0.718 eV per atom, from hcp Y (space group P6_3/mmc, ferromagnetic in MS2, unlike the real metal) and α-Ga (space group Cmce).", "Magnetism: no moments. No lower state came from starting with parallel or opposed spins.", "Band gap (MS2): none, so it is a metal. The density of states at the Fermi level, averaged over about 0.1 eV, is 0.91 per eV per atom."]}, "run_times": {"this_calculation": ["VASP, MS2 single point, 6 runs (light settings): from 2.0 min (4 atoms, 256 k-points) to 13 min (8 atoms, 128 k-points, spin-polarised) on 4 vCPUs, summing to 41 min.", "VASP, MS2 single point, 2 runs (8 atoms, 128 k-points, spin-polarised, light settings): 6.4 to 7.9 min each on 16 vCPUs (AMD EPYC).", "The learned potential PET-OMat, finite-difference Hessian to precondition DFT's relaxation, 2 runs (4 atoms): 12 to 13 s each on 4 vCPUs.", "VASP, MS2 relaxation, 2 runs (4 atoms): 4.9 min (200 k-points, 4 steps) and 9.3 min (1,200 k-points, 3 steps) on 16 vCPUs (AMD EPYC).", "VASP, MS2 single point with band energies (4 atoms, 480 k-points, bands at 209 k-points): 4.2 min on 16 vCPUs (AMD EPYC).", "Together these used 11 vCPU-hours."]}}